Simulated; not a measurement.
{"formula": "C18H28Cl2F10P2Pd", "space_group": "P-1", "property": "band gap", "method": {"name": "HSE06, without phonons or spin–orbit coupling, but for the values that name the coupling", "program": "dft", "known_error": ""}, "notes": ["If this gap lies between the filled and the empty d levels of Pd, excitations within that shell can absorb light far below it.", "Coordinates of k are in the reciprocal axes of the conventional cell."], "values": {"band_gap_eV": 3.92, "gap_type": "direct", "valence_top_at": "zone-boundary point k = (0.5, 0, 0.5)", "conduction_bottom_at": "zone-boundary point k = (0.5, 0, 0.5)", "least_direct_gap_eV": 3.92, "band_gap_with_spin_orbit_eV": 3.88}, "structure": {"cell": {"a": 8.069, "b": 8.557, "c": 9.487, "alpha": 77.54, "beta": 76.7, "gamma": 75.74}, "sites": [["Pd", "1a", 0, 0, 0], ["C", "2i", 0.0557, 0.2409, 0.6522], ["C", "2i", 0.0813, 0.6356, 0.3311], ["C", "2i", 0.1689, 0.8369, 0.6647], ["C", "2i", 0.1728, 0.5581, 0.1994], ["C", "2i", 0.2623, 0.3592, 0.8746], ["C", "2i", 0.2935, 0.9362, 0.6833], ["C", "2i", 0.3422, 0.2113, 0.7982], ["C", "2i", 0.4398, 0.8268, 0.7588], ["C", "2i", 0.4531, 0.2575, 0.6481], ["P", "2i", 0.1759, 0.1018, 0.7878], ["H", "2i", 0.062, 0.9121, 0.6127], ["H", "2i", 0.1118, 0.7743, 0.7712], ["H", "2i", 0.182, 0.3261, 0.9809], ["H", "2i", 0.1841, 0.4563, 0.8073], ["H", "2i", 0.2406, 0.7446, 0.597], ["H", "2i", 0.3495, 0.9967, 0.5752], ["H", "2i", 0.3668, 0.4086, 0.8925], ["H", "2i", 0.3744, 0.3403, 0.5719], ["H", "2i", 0.3884, 0.7708, 0.8701], ["H", "2i", 0.4231, 0.1209, 0.8686], ["H", "2i", 0.4508, 0.6797, 0.3381], ["H", "2i", 0.462, 0.1087, 0.2342], ["H", "2i", 0.5047, 0.7288, 0.6958], ["H", "2i", 0.4758, 0.8491, 0.4016], ["Cl", "2i", 0.2248, 0.973, 0.1239], ["F", "2i", 0.1126, 0.211, 0.5135], ["F", "2i", 0.1147, 0.6345, 0.0767], ["F", "2i", 0.1526, 0.4021, 0.2245], ["F", "2i", 0.1521, 0.5553, 0.4482], ["F", "2i", 0.3449, 0.5519, 0.1749]], "relaxed_in": "r²SCAN+rVV10", "starting_structure": "a measured one from the Crystallography Open Database"}, "ground_state": {"method": "r²SCAN+rVV10", "program": "dft", "energy_above_hull_meV_per_atom": 219, "band_gap_eV": 2.7, "magnetic_order": "none"}, "notes_on_the_results": {"notes": ["The valence bands are as high at the zone-boundary point k = (0.5, 0, 0), to within 0.01 eV.", "The gap with spin–orbit coupling is HSE06's, less the 0.04 eV that the coupling takes from the gap in r²SCAN on this structure.", "The remaining notes are on the crystal's structure and ground state.", "Its volume ends 5% smaller than in the measured structure from which it began. The calculation leaves out thermal and zero-point expansion."]}, "run_times": {"this_property": ["HSE06 single point with band energies (61 atoms, 18 k-points, bands at 6 k-points): 25 s on 32 vCPUs (AMD EPYC).", "r²SCAN single point, 2 runs (61 atoms): 11 s (18 k-points) and 29 s (72 k-points) on 16 vCPUs (Intel Xeon).", "r²SCAN single point with band energies, 2 runs (61 atoms, 18 k-points): 19 s (bands at 70 k-points) and 26 s (bands at 46 k-points) on 16 vCPUs.", "r²SCAN+SOC single point with band energies (61 atoms, 18 k-points, with a search for the band edges over many further k-points): 43 s on 16 vCPUs (Intel Xeon).", "Together these used 47 vCPU-minutes.", "Of these, the runs added for a study of the band edges with spin–orbit coupling (methods run: r²SCAN, r²SCAN+SOC) used 34 vCPU-minutes.", "A calculation may also rest on runs that weren't added for it."]}}